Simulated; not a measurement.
{"formula": "Cu3Ag2Al8", "space_group": "Cmmm", "property": "orbital make-up of the electronic states", "method": {"name": "r²SCAN, with Löwdin's projections of the states", "program": "our DFT code", "known_error": "In our tests on 61 crystals, our DFT code and VASP agreed within 0.05 eV on a centre and 1 point on a share nine times in ten, but another choice of orbitals often changes a share by 10 to 60% of itself, and typically moves a centre by 0.1 eV, or by 0.3 for an early metal's d and 0.7 for a metal's p."}, "notes": ["Our DFT code projects the states on free atoms' orbitals, made orthogonal by Löwdin's method, and our own script averages over energy, so counts and shares are approximate.", "A shell's centre is the mean energy of the middle 80% of its filled states, over all its element's atoms, and its marks are the means around their 10% and 90% points. Its count includes its share of the bonds, so a formally empty shell has one too.", "Energies are from the Fermi level, and states are counted down to −12 eV, or −17 for Al 3p. A shell may have gaps between its marks, so its centre is a mean and needn't be a level. Weight in a distant band can pull a mark far out, and the centre too.", "Densities of states are of both spins, and are converged to about 5%, except beside narrow peaks and in dips. Those at the Fermi level are averaged over about 0.1 eV, so beside a steep edge they take in its tail.", "The rest of the states lies in shells that aren't named, such as most elements' outer s, or in no orbital, as between the atoms. Most metals' empty p shells aren't projected on, so their neighbours' counts and shares take in part of that weight."], "structure": {"cell": {"a": 8.273, "b": 12.216, "c": 4.139}, "sites": [["Cu", "2a", 0, 0, 0], ["Cu", "4h", 0.2487, 0, 0.5], ["Ag", "4i", 0, 0.252, 0], ["Al", "4j", 0, 0.1246, 0.5], ["Al", "4j", 0, 0.3846, 0.5], ["Al", "8p", 0.244, 0.3808, 0]], "relaxed_in": "r²SCAN", "starting_structure": "a calculated one from the Alexandria database"}, "values": {"filled_shells": {"Cu 3d": {"electrons_per_atom": 9.7, "centre_eV": -4.39, "lower_mark_eV": -5.3, "upper_mark_eV": -3.4}, "Ag 4d": {"electrons_per_atom": 9.7, "centre_eV": -6.74, "lower_mark_eV": -7.5, "upper_mark_eV": -5.5}, "Al 3p": {"electrons_per_atom": 2.3, "centre_eV": -3.92, "lower_mark_eV": -8.1, "upper_mark_eV": -0.8}}, "states_at_the_fermi_level_per_eV_per_atom": 0.22, "mean_states_per_eV_per_atom_in_ranges_from_the_fermi_level": {"−1.5 to 0 eV": 0.28, "−0.3 to 0 eV": 0.23, "0 to 0.3 eV": 0.22, "0 to 1.5 eV": 0.27}, "shares_at_the_fermi_level_percent": {"Al 3p": 69, "Cu 3d": 5, "Ag 4d": 2, "the rest": 24}, "states_at_the_fermi_level_per_eV_per_atom_of_its_element": {"Cu 3d": 0.052, "Ag 4d": 0.032, "Al 3p": 0.24}}, "ground_state": {"method": "r²SCAN", "program": "our DFT code", "energy_above_hull_meV_per_atom": 68, "magnetic_order": "none"}, "notes_on_the_results": {"notes": ["Within 1.5 eV of the Fermi level the density of states, per eV and atom and averaged over about 0.1 eV, is highest (0.34) at +1.25 eV. Within 1.5 eV of the Fermi level it is lowest (0.22) at the Fermi level."]}, "run_times": {"this_property": ["Our DFT code, r²SCAN single point with density of states (13 atoms, 225 k-points, 1,600-point k-mesh for the density of states): 25 s on 16 vCPUs (AMD EPYC)."]}}